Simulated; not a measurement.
{"formula": "PdCuSn4", "space_group": "I4/mcm", "property": "Bader charges", "method": {"name": "r²SCAN, with Bader's analysis of the density", "program": "our DFT code", "known_error": "In our tests on over 100 crystals, our DFT code's and VASP's mean charges of an element differed by 0.01 e in the median, and by about 0.3 e at most, in perchlorates, where our DFT code's match a calculation with all the electrons."}, "notes": ["A Bader charge is not an oxidation state: in a salt it's usually smaller, and in an alloy it also counts how the atoms share the space.", "Our own script averages the atoms' charges, and gives any maximum of the density on a bond between two like atoms of a non-metal or metalloid to those atoms.", "Electrons between the atoms, as in an electride, count as an atom's unless the density has a maximum there.", "The values leave out spin–orbit coupling.", "The remaining notes are on the crystal's structure and ground state.", "r²SCAN puts grey tin, the reference for Sn, about 0.1 eV per atom too far below white tin, the metal (against the real difference in Mehl et al., arXiv:2010.07168). So a metal's formation energy can be about 0.1 eV too high for each Sn atom, as our fit to measured intermetallics also finds, with a wide scatter. That changes its energy above the hull only where elemental Sn is a competing phase."], "structure": {"cell": {"a": 6.61, "c": 11.683}, "sites": [["Pd", "4a", 0, 0, 0.25], ["Cu", "4c", 0, 0, 0], ["Sn", "16l", 0.1616, 0.6616, 0.1296]], "relaxed_in": "r²SCAN", "starting_structure": "a calculated one from the Alexandria database"}, "values": {"mean_charges_e": {"Pd": -0.7, "Cu": -0.06, "Sn": 0.19}, "mean_basin_volumes_Å3": {"Pd": 19.1, "Cu": 15.2, "Sn": 23.3}}, "ground_state": {"method": "r²SCAN", "program": "our DFT code", "energy_above_hull_meV_per_atom": 125, "magnetic_order": "none"}, "run_times": {"this_property": ["Our DFT code, r²SCAN single point with Bader charges (12 atoms, 432 k-points): 65 s on 4 vCPUs (Intel Xeon)."]}}